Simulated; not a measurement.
{"formula": "Ag6Zn3In", "space_group": "P2_1/m", "property": "relaxed structure and formation energy", "method": {"name": "r²SCAN", "program": "dft", "known_error": "On alloys and other crystals with few anions or none in our tests, it missed measured formation enthalpies by 0.05 eV per atom and volumes by 1.5% on average. Its competing phases and elements may have used any of our builds. Put on one zero, their energies agreed within 0.13 meV per atom in nine of ten, but about one magnetic run in fifty ended in another state."}, "notes": ["A learned potential took the relaxation's first steps, and DFT finished it. No distortion of lower symmetry was looked for, except any that an order of spins or orbitals brings, so the crystal may be unstable against one.", "The hull is built from a list of measured and predicted phases of these elements, in the same method. Most of those were relaxed by a learned potential and then loosely by DFT, which in a few left the potential's cell as it was.", "In our tests the cohesive energies of 22 transition metals missed by 0.4 eV per atom on average, and a compound carries its elements' errors in proportion.", "The states at the Fermi level are averaged over about 0.1 eV.", "A label such as Ag1 counts that element's sites, in the structure's order.", "The formation energy is relative to fcc Ag, hcp Zn and tetragonal In.", "Our list of phases has no other structure of this formula, so none was compared."], "values": {"formation_energy_eV_per_atom": -0.024, "energy_above_hull_meV_per_atom": 27, "cohesive_energy_eV_per_atom": 2.43, "band_gap_eV": 0.0, "states_at_fermi_level_per_eV_per_atom": 0.26, "unenhanced_sommerfeld_coefficient_mJ_per_K2_per_mol_of_atoms": 0.61, "density_g_per_cm3": 9.52, "volume_Å3_per_atom": 16.72, "magnetic_order": "none", "dimensions_of_bonding": 3, "is_polar": false, "nearest_neighbours_Å": {"Ag–Zn": 2.66, "Ag–Ag": 2.81, "Ag–In": 2.89}, "neighbours": {"Ag1": "7 Zn at 2.69 to 2.84 Å and 5 Ag (1 at 2.85, 2 at 2.97 and 2 at 3.02 Å)", "Ag2": "4 Zn (2 at 2.69, 1 at 2.71 and 1 at 2.75 Å), 6 Ag at 2.95 to 3.19 Å and 3 In (2 at 2.95 and 1 at 2.99 Å)", "Ag3": "8 Ag at 2.81 to 2.95 Å, 2 Zn at 2.95 Å and 2 In at 2.96 Å [cuboctahedron]", "Ag4": "4 Zn (1 at 2.71, 1 at 2.76 and 2 at 2.81 Å), 7 Ag at 2.81 to 3.00 Å and 1 In at 2.89 Å [cuboctahedron]", "Ag5": "4 Zn (2 at 2.71, 1 at 2.74 and 1 at 2.75 Å), 5 Ag (1 at 2.95, 2 at 3.00 and 2 at 3.04 Å) and 3 In (2 at 3.01 and 1 at 3.06 Å)", "Ag6": "5 Zn at 2.66 to 2.78 Å, 7 Ag at 2.88 to 3.19 Å and 1 In at 2.90 Å", "Zn1 and Zn3": "8 Ag at 2.66 to 2.78 Å and 4 Zn at 3.02 to 3.12 Å", "Zn2": "10 Ag at 2.75 to 2.95 Å and 2 Zn at 3.02 Å [cuboctahedron]", "In": "10 Ag at 2.89 to 3.06 Å and 2 In at 3.13 Å [cuboctahedron]"}, "shortest_distances_of_other_pairs_Å": {"Zn–In": 3.64}, "lowest_mixture_of_other_formulas": [{"formula": "Ag6Zn7", "space_group": "R-3m", "share_of_atoms": 0.487, "formation_energy_eV_per_atom": -0.052, "structure_is_from": "Alexandria"}, {"formula": "Ag3In", "space_group": "Pmmn", "share_of_atoms": 0.4, "formation_energy_eV_per_atom": -0.054, "structure_is_by_analogy": true}, {"formula": "Ag2Zn", "space_group": "P-62m", "share_of_atoms": 0.113, "formation_energy_eV_per_atom": -0.038, "structure_is_from": "Alexandria"}], "energy_above_that_mixture_meV_per_atom": 27}, "structure": {"cell": {"a": 8.43, "b": 4.292, "c": 9.314, "beta": 97.09}, "sites": [["Ag", "2e", 0.0377, 0.25, 0.3992], ["Ag", "2e", 0.2268, 0.25, 0.9785], ["Ag", "2e", 0.3393, 0.25, 0.2914], ["Ag", "2e", 0.4434, 0.25, 0.5904], ["Ag", "2e", 0.6711, 0.25, 0.2215], ["Ag", "2e", 0.8759, 0.25, 0.8057], ["Zn", "2e", 0.1501, 0.25, 0.6825], ["Zn", "2e", 0.751, 0.25, 0.5167], ["Zn", "2e", 0.9538, 0.25, 0.1044], ["In", "2e", 0.5585, 0.25, 0.8963]], "relaxed_in": "r²SCAN", "before_relaxation": {"source": "a calculated one from the Alexandria database", "space_group": "P2_1/m", "cell": {"a": 8.734, "b": 4.322, "c": 9.232, "beta": 95.03}, "sites": [["Ag", "2e", 0.0367, 0.25, 0.3999], ["Ag", "2e", 0.2271, 0.25, 0.9806], ["Ag", "2e", 0.3375, 0.25, 0.2927], ["Ag", "2e", 0.4448, 0.25, 0.5912], ["Ag", "2e", 0.6676, 0.25, 0.2197], ["Ag", "2e", 0.8762, 0.25, 0.8051], ["Zn", "2e", 0.1526, 0.25, 0.6829], ["Zn", "2e", 0.7498, 0.25, 0.5171], ["Zn", "2e", 0.9522, 0.25, 0.1056], ["In", "2e", 0.5593, 0.25, 0.895]]}}, "notes_on_the_results": {"notes": ["The relaxed crystal is itself among the listed phases, one from Alexandria.", "No lower state came from starting with parallel spins."]}, "run_times": {"relaxation_and_ground_state": ["The learned potential PET-MAD, first guess at the structure, which DFT may not use (20 atoms): 18 s on 4 vCPUs (Intel Xeon).", "r²SCAN single point (20 atoms, 36 k-points, spin-polarised): 38 s on 4 vCPUs (Intel Xeon).", "r²SCAN single point, 4 runs (20 atoms): from 8 s (108 k-points, light settings) to 40 s (256 k-points) on 16 vCPUs, summing to 1.8 min.", "r²SCAN relaxation, 2 runs (20 atoms, 7 steps): 20 s (120 k-points) and 77 s (256 k-points) on 16 vCPUs.", "r²SCAN single point with band energies (20 atoms, 140 k-points, bands at 210 k-points): 28 s on 16 vCPUs (AMD EPYC).", "Together these used 66 vCPU-minutes."]}}